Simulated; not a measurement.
{"material": "amorphous Al₂O₃", "defect": "Eu in place of Al", "method": "These results are calculated by density functional theory, in the hybrid HSE06 unless a key names another functional. The film is modelled by 6 periodic cells, with no surface, which were chosen from 8 for a low energy and a wide gap. First the learned potential PET-MAD-S 1.6 quenched them from the melt at about 60 K/ps, with springs to keep hot anions from pairing. r²SCAN then aged each by keeping whichever of over 100 local disturbances lowered it, and r²SCAN+rVV10 relaxed it to zero stress. Plain r²SCAN then relaxed its atoms once more. Each site is a random Al atom of a cell. The film only relaxes about the defect, and isn't melted or annealed with it, so an impurity that was there during growth may be bonded otherwise. Our plane-wave PAW DFT code relaxed each charge at fixed volume and spin, first in r²SCAN (500 eV) from distorted starts and from the neighbouring charges' structures, and then in HSE06 (450 eV) from the best of those, at the k-point (¼, ¼, ¼), with Γ too for the band edges. Spin–orbit coupling and zero-point motion are left out. Charged cells have Kumagai and Oba's correction, and vertical levels that of Gake et al., both in our own code, with the film's dielectric constants from perturbation theory in r²SCAN, at Γ in one to three of its cells.", "known_error": "In our tests, mostly on vacancies, H and main-group guests in oxides and nitrides, a site's thermodynamic level in HSE06 moved by 0.05 eV in VASP at the same structures (root mean square), by 0.2 in a cell four times as large, and by 0.2 with 60% more starts, which moved a mean of six sites by 0.1. Most hardly moved, and a few by 1 eV or more. Those starts moved HSE06's vertical levels by 0.4 eV, and formation energies in both HSE06 and r²SCAN by 0.2, apart from two sites in Si₃N₄. Where we compared them, HSE06's gaps of such cells lay from about 1.5 eV under measured ones (SiO₂ and AlN) to about 1 over (Nb₂O₅), so whether a level near an edge is in a real film's gap isn't settled.", "check_against_measurements": "In HSE06, eleven vertical levels in amorphous oxides were 0.9 eV from measured absorption, photoemission and detrapping energies (root mean square), which misses our bar of 0.6, though an absorption also has the attraction that these leave out. The error in a change was 1.2 eV, against 2.1 for predicting none. HSE06's thermodynamic levels in two silicate glasses failed against redox potentials in melts: under 80% of pairs were in order, and changes were worse than predicting none. A melt compensates each charge and these cells don't, and the errors follow the defect's charge, by about 1 eV for each unit.", "warnings": ["Where a relaxed state has an unpaired hole on the film's anions, its spin was only tried parallel to the 4f shell's."], "definitions": "A level is the Fermi level at which two relaxed charges are equal in energy, whatever barrier lies between them. A vertical level keeps the atoms of its first charge, and has no attraction between electron and hole. Each method's edges are its own highest filled and lowest empty levels of the same cell with nothing added. They can be tail states, and they and the film's own traps can lie on the miscoordinated atoms that a fast quench leaves. U is the level at which a charge gains an electron less that at which it loses one. It is given only at sites where every carrier is on or beside the defect, and the spin on the Eu changes in both steps with no bond between anions made or broken, so its mean needn't be the difference of the mean levels. A carrier counts as spread if under about half of it lies in a sphere of 15 atoms' volume. So small a cell can't hold a shallow, hydrogen-like state. A state with no unpaired electron is spin-restricted. Each method has its own state of each charge, which is the lowest that it found, except that one with a spread carrier has to be 0.7 eV lower to count, and one with a carrier trapped elsewhere 0.5 eV. Charges that weren't tried can be lower, as the film itself can trap further carriers. A bond is any contact within 0.45 Å of the covalent radii's sum that no third atom bridges at over 80°. Formation energies have the Fermi level at the method's own valence edge, and exchange atoms with distorted bcc Eu and fcc Al. They leave out what the glass itself gained, where undoing the defect shows a gain. If the Eu held all the change, its formal valence would be the charge plus 3. An atom's spin or share is that in its Voronoi cell.", "charges_tried": ["+1", "0", "−1"], "site": "4 of 6", "place_angstrom": [6.44, 8.54, 5.09], "bonds_of_the_Al_that_was_there_in_r2scan": "O at 1.75, O at 1.77, O at 1.78, O at 1.79 Å", "the_host_cells_atoms_by_number_of_bonds_in_r2scan": {"Al": {"4": 21, "5": 19, "6": 4}, "O": {"2": 3, "3": 55, "4": 8}}, "structure_before_relaxing_made_from_the_r2scan_host": {"lattice_angstrom": [[10.424, -0.027, -0.093], [-0.027, 10.313, 0.183], [-0.093, 0.183, 10.787]], "positions_angstrom": {"Al1": [9.85, 7.89, 7.23], "Al2": [8.38, 10.27, 3.46], "Al3": [8.18, 6.14, 5.24], "Al4": [0.93, 5.05, 7.98], "Al5": [5.69, 5.9, 3.45], "Al6": [1.79, 2.8, 6.66], "Al7": [2.08, 7.62, 9.2], "Al8": [0.08, 8.21, 1.06], "Al9": [9.79, 3.28, 1.02], "Al10": [8.71, 2.98, 4.95], "Al11": [10.12, 2.55, 9.22], "Al12": [8.47, 6.77, 2.45], "Al13": [10.08, 0.54, 0.66], "Al14": [3.24, 4.98, 10.33], "Al15": [7.33, 9.26, 1.21], "Al16": [2.07, 2.69, 1.3], "Al17": [3.7, 8.1, 3.71], "Al18": [0.57, 10.31, 8.27], "Al19": [4.55, 8.71, 7.82], "Al20": [1.11, 3.77, 4.0], "Al21": [7.0, 4.53, 1.14], "Al22": [7.27, 2.22, 7.83], "Al23": [0.56, 6.94, 4.16], "Al24": [3.09, 0.66, 7.78], "Al25": [1.94, 8.87, 6.0], "Al26": [5.42, 0.74, 9.89], "Al27": [2.8, 9.81, 0.2], "Al28": [8.32, 0.25, 6.35], "Al29": [4.83, 7.76, 10.85], "Al30": [5.78, 5.76, 9.36], "Al31": [1.36, 9.85, 2.83], "Al32": [8.49, 5.01, 8.98], "Al33": [4.83, 2.98, 2.82], "Al34": [5.96, 4.3, 5.68], "Al35": [7.58, 2.14, 2.01], "Al36": [8.29, 9.9, 9.42], "Al37": [4.92, 10.07, 2.38], "Al38": [0.58, 5.84, 0.12], "Al39": [7.16, 7.53, 7.83], "Al40": [3.32, 6.19, 6.44], "Al41": [2.79, 5.4, 2.52], "Al42": [4.75, 3.17, 8.2], "Al43": [2.83, 1.24, 3.98], "O44": [5.56, 4.17, 3.92], "O45": [1.97, 10.01, 4.57], "O46": [4.52, 1.31, 3.33], "O47": [7.72, 4.46, 5.35], "O48": [6.88, 5.97, 2.14], "O49": [10.33, 3.52, 5.09], "O50": [4.58, 10.24, 8.76], "O51": [5.96, 8.41, 6.79], "O52": [3.22, 9.2, 2.4], "O53": [8.24, 1.85, 3.64], "O54": [3.39, 2.39, 7.51], "O55": [9.81, 0.73, 9.14], "O56": [4.82, 5.53, 5.99], "O57": [9.09, 9.28, 0.43], "O58": [5.7, 8.5, 1.32], "O59": [8.51, 8.28, 8.72], "O60": [3.24, 8.37, 10.4], "O61": [0.69, 3.5, 2.28], "O62": [7.19, 5.14, 10.3], "O63": [3.4, 7.29, 7.88], "O64": [0.7, 7.7, 10.39], "O65": [2.95, 3.34, 10.73], "O66": [8.33, 1.98, 6.3], "O67": [3.35, 9.64, 6.79], "O68": [8.52, 3.22, 8.68], "O69": [0.81, 8.07, 2.81], "O70": [9.85, 5.92, 7.98], "O71": [3.28, 3.71, 2.51], "O72": [7.43, 0.41, 7.87], "O73": [9.67, 6.57, 1.18], "O74": [8.33, 7.39, 6.39], "O75": [7.07, 5.76, 8.03], "O76": [0.75, 3.31, 8.11], "O77": [4.43, 4.73, 8.86], "O78": [4.77, 5.8, 0.14], "O79": [2.07, 4.93, 6.65], "O80": [6.86, 10.19, 10.44], "O81": [9.73, 9.74, 6.96], "O82": [2.08, 0.24, 9.22], "O83": [9.32, 6.28, 3.92], "O84": [8.41, 3.87, 1.92], "O85": [2.13, 5.55, 0.95], "O86": [8.74, 1.76, 0.73], "O87": [8.11, 8.49, 2.66], "O88": [1.13, 9.77, 0.95], "O89": [5.97, 3.09, 6.9], "O90": [7.7, 9.79, 5.05], "O91": [1.84, 5.76, 9.33], "O92": [1.09, 8.53, 7.98], "O93": [2.3, 2.68, 4.87], "O94": [6.9, 0.36, 2.12], "O95": [0.58, 2.12, 0.19], "O96": [2.08, 1.26, 2.37], "O97": [9.89, 4.59, 10.34], "O98": [0.5, 7.74, 5.73], "O99": [5.18, 9.02, 3.98], "O100": [2.96, 7.53, 5.2], "O101": [1.43, 1.04, 6.93], "O102": [5.89, 2.27, 9.2], "O103": [5.72, 7.63, 9.23], "O104": [1.58, 5.5, 3.81], "O105": [10.02, 0.15, 2.51], "O106": [4.37, 0.39, 0.47], "O107": [6.69, 6.85, 4.54], "O108": [6.06, 3.04, 1.57], "O109": [4.11, 6.49, 2.99], "Eu110": [6.44, 8.54, 5.09]}}, "gap_in_hse06_ev": 5.44, "gap_in_r2scan_ev": 4.34, "levels": [{"charges": "+1/0", "above_valence_edge_in_hse06_ev": 0.57, "below_conduction_edge_in_hse06_ev": 4.86, "above_valence_edge_in_r2scan_ev": -0.23, "notes_on_hse06": ["Here a carrier lies mainly on the film's atoms beyond the defect's first neighbours at charge +1, in a trap that the film has anyway or that the defect made."]}, {"charges": "0/−1", "above_valence_edge_in_hse06_ev": 3.96, "below_conduction_edge_in_hse06_ev": 1.48, "above_valence_edge_in_r2scan_ev": 2.91}], "vertical_levels": [{"from_charge": "0", "to_charge": "−1", "above_valence_edge_in_hse06_ev": 5.28, "below_conduction_edge_in_hse06_ev": 0.16}, {"from_charge": "−1", "to_charge": "0", "above_valence_edge_in_hse06_ev": 2.64, "below_conduction_edge_in_hse06_ev": 2.8}], "states_in_hse06": [{"charge": "+1", "unpaired_electrons": 7, "carriers": "some trapped elsewhere in the film", "lowest_of_the_charges_tried_at_fermi_levels": "below 0.57 eV", "formation_energy_in_r2scan_ev": 2.39, "correction_included_in_hse06_ev": 0.5, "bonds_of_the_added_Eu": "O at 2.09, O at 2.16, O at 2.17, O at 2.27, O at 2.54, O at 2.56 Å", "atoms_with_most_spin": [{"atom": "Eu110", "spin": 6.0}, {"atom": "O65", "spin": 0.81, "from_the_added_atom_angstrom": 7.5, "bonds": "Al at 1.81, Al at 1.83 Å"}, {"atom": "O71", "spin": 0.17, "from_the_added_atom_angstrom": 6.4, "bonds": "Al at 1.77, Al at 1.80, Al at 1.97 Å"}], "unpaired_electrons_tried_in_either_method": [7], "starts": {"HSE06": 3, "r²SCAN": 8}, "largest_force_ev_per_angstrom": 0.027, "relaxed_positions_of_atoms_that_moved_over_0.15_angstrom": {"Al2": [8.63, 10.65, 3.52], "Al10": [8.88, 3.0, 5.1], "Al16": [1.97, 2.62, 1.42], "Al17": [3.46, 8.18, 3.7], "Al25": [1.99, 8.74, 6.09], "Al28": [8.53, 0.34, 6.49], "Al37": [4.72, 10.03, 2.24], "Al42": [4.75, 3.39, 7.83], "O45": [2.16, 9.78, 4.47], "O47": [7.86, 4.39, 5.42], "O49": [10.54, 3.42, 5.28], "O52": [3.1, 9.13, 2.16], "O53": [8.45, 2.11, 3.63], "O56": [4.66, 4.99, 6.43], "O65": [3.08, 3.37, 10.98], "O66": [8.56, 2.04, 6.46], "O77": [4.41, 4.68, 9.0], "O80": [6.87, 10.35, 10.52], "O81": [9.78, 9.68, 7.17], "O87": [7.97, 8.34, 2.72], "O89": [6.08, 2.97, 6.68], "O90": [8.23, 10.07, 5.07], "O94": [7.18, 0.45, 2.25], "O99": [4.91, 9.12, 3.81], "O100": [3.04, 7.42, 5.28], "O102": [5.8, 2.37, 9.02], "O107": [6.48, 6.36, 4.76], "Eu110": [6.64, 8.62, 4.88]}}, {"charge": "0", "unpaired_electrons": 6, "carriers": "on or beside the defect", "lowest_of_the_charges_tried_at_fermi_levels": "above 0.57 eV and below 3.96 eV", "formation_energy_in_r2scan_ev": 2.16, "bonds_of_the_added_Eu": "O at 2.10, O at 2.16, O at 2.18, O at 2.19, O at 2.54, O at 2.54 Å", "atoms_with_most_spin": [{"atom": "Eu110", "spin": 5.99}], "unpaired_electrons_tried_in_either_method": [6], "starts": {"HSE06": 1, "r²SCAN": 9}, "largest_force_ev_per_angstrom": 0.028, "relaxed_positions_of_atoms_that_moved_over_0.15_angstrom": {"Al2": [8.63, 10.7, 3.52], "Al10": [8.85, 3.05, 5.08], "Al17": [3.51, 8.11, 3.64], "Al28": [8.52, 0.37, 6.49], "Al37": [4.72, 10.02, 2.26], "O47": [7.83, 4.42, 5.48], "O49": [10.53, 3.43, 5.21], "O52": [3.09, 9.12, 2.19], "O53": [8.4, 2.15, 3.62], "O56": [4.75, 5.4, 6.03], "O66": [8.46, 2.07, 6.42], "O81": [9.77, 9.7, 7.17], "O84": [8.39, 3.98, 1.8], "O87": [8.0, 8.32, 2.71], "O90": [8.26, 10.11, 5.07], "O94": [7.16, 0.44, 2.25], "O99": [4.9, 9.12, 3.83], "O107": [6.66, 6.49, 4.58], "Eu110": [6.67, 8.66, 4.85]}}, {"charge": "−1", "unpaired_electrons": 7, "carriers": "on or beside the defect", "lowest_of_the_charges_tried_at_fermi_levels": "above 3.96 eV", "formation_energy_in_r2scan_ev": 5.07, "correction_included_in_hse06_ev": -0.04, "bonds_of_the_added_Eu": "O at 2.19, O at 2.26, O at 2.29, O at 2.42, O at 2.63, O at 2.65 Å", "atoms_with_most_spin": [{"atom": "Eu110", "spin": 6.89}], "unpaired_electrons_tried_in_either_method": [7], "starts": {"HSE06": 1, "r²SCAN": 10}, "largest_force_ev_per_angstrom": 0.041, "relaxed_positions_of_atoms_that_moved_over_0.15_angstrom": {"Al2": [8.63, 10.68, 3.48], "Al6": [1.67, 2.74, 6.58], "Al10": [8.94, 3.01, 5.06], "Al17": [3.44, 8.24, 3.72], "Al18": [0.64, 10.25, 8.39], "Al20": [1.34, 3.69, 3.96], "Al21": [6.86, 4.61, 1.1], "Al25": [1.97, 8.73, 6.09], "Al28": [8.59, 0.34, 6.45], "Al34": [6.08, 4.41, 5.59], "Al37": [4.73, 10.04, 2.23], "Al42": [4.75, 3.4, 7.79], "Al43": [2.93, 1.09, 3.96], "O45": [2.14, 9.76, 4.44], "O46": [4.52, 1.34, 3.17], "O47": [7.92, 4.39, 5.42], "O49": [10.63, 3.37, 5.18], "O51": [5.96, 8.38, 6.97], "O52": [3.07, 9.14, 2.12], "O53": [8.4, 2.14, 3.61], "O56": [4.63, 4.95, 6.42], "O65": [3.03, 3.33, 10.96], "O66": [8.61, 2.05, 6.44], "O71": [3.12, 3.77, 2.71], "O78": [4.83, 5.73, 0.3], "O81": [9.77, 9.63, 7.25], "O84": [8.35, 4.0, 1.81], "O87": [8.05, 8.35, 2.59], "O89": [6.11, 3.0, 6.65], "O90": [8.45, 10.08, 5.04], "O92": [1.2, 8.42, 7.95], "O93": [2.41, 2.5, 4.87], "O94": [7.15, 0.45, 2.23], "O99": [4.82, 9.24, 3.82], "O102": [5.82, 2.35, 8.97], "O103": [5.79, 7.54, 9.39], "O105": [10.11, 0.22, 2.39], "O107": [6.44, 6.28, 4.86], "Eu110": [6.68, 8.68, 4.82]}}]}